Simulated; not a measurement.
{"formula": "SnAs", "space_group": "Fm-3m", "property": "surface energy and work function", "of": {"face": "(1 1 0)", "termination": "half a plane of SnAs, with SnAs at 2.03 Å beneath it as cut"}, "method": {"name": "r²SCAN on a slab", "program": "dft", "known_error": "In our r²SCAN tests, work functions were 0.2 eV too low on average and up to 0.7 (37 faces of 16 crystals), and five elements' mean surface energies within 21% of measurement; compounds' are untested."}, "notes": ["The surface stress is rough: in our test on one face of a metal, it went from 0.8 to 1.9 N/m with the mesh and the thickness.", "The cut leaves half of one plane on each side, and a face that ends in a whole plane can have very different values.", "The cut breaks 17.1 Sn–As (2.87 Å) bonds per nm², for the two new faces together.", "The slab is bare and stoichiometric. A learned potential (PET-OMat) chose its cut and starting positions, from which r²SCAN relaxed it. A reconstruction may have been missed, and no other thickness was tried.", "The values leave out spin–orbit coupling.", "The remaining notes are on the crystal's structure and ground state.", "A real form can lie above another if it is made at high pressure or temperature. DFT can also misrank two forms, as r²SCAN puts rutile above anatase, and hcp Co above bcc."], "structure": {"cell": {"a": 5.75}, "sites": [["Sn", "4a", 0, 0, 0], ["As", "4b", 0.5, 0.5, 0.5]], "relaxed_in": "r²SCAN", "starting_structure": "a calculated one from the Materials Project", "slab": {"atoms": 32, "thickness_A": 16.3, "surface_cell": {"a": 5.75, "b": 8.13, "gamma": 90.0}}}, "values": {"surface_energy_J_per_m2": 0.54, "work_function_eV": 4.41, "tensile_surface_stress_averaged_over_directions_N_per_m": 0.7, "outer_atoms_move_out_from_slab_middle_A": {"Sn": -0.26, "As": 0.07}}, "ground_state": {"method": "r²SCAN", "program": "dft", "energy_above_hull_meV_per_atom": 29, "magnetic_order": "none"}, "notes_on_the_results": {"notes": ["Another cut of this face gives 0.51 J/m².", "The remaining notes are on the crystal's structure and ground state.", "The crystal lies 29 meV per atom above another structure of this formula, one built by analogy with a form of GeAs, in space group C2/m."]}, "run_times": {"this_property": ["The learned potential PET-OMat, first guess at the structure, which DFT may not use (2 atoms): 7 s on 4 vCPUs (Intel Xeon).", "The learned potential PET-OMat, screening and relaxations of candidate slabs, 3 runs (at most 112 atoms): from 24 s (1 face) to 53 s (7 faces) on 16 vCPUs (AMD EPYC), summing to 1.8 min.", "r²SCAN relaxation in a fixed cell, 3 runs (cell with vacuum): from 6 s (10 atoms, 81 k-points, 4 steps) to 38 s (32 atoms, 35 k-points, 5 steps) on 16 vCPUs (AMD EPYC), summing to 62 s.", "r²SCAN relaxation in a fixed cell (10 atoms, 81 k-points, cell with vacuum, 4 steps): 35 s on 4 vCPUs (Intel Xeon Platinum 8488C).", "r²SCAN single point, 7 runs: from 12 s (2 atoms, 4,508 k-points) to 52 s (4 atoms, 2,240 k-points) on 4 vCPUs, summing to 3.5 min.", "r²SCAN single point (32 atoms, 70 k-points, cell with vacuum): 48 s on 16 vCPUs (AMD EPYC).", "Together these used 76 vCPU-minutes.", "These runs were for 4 cuts of its faces together."]}}